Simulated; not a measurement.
{"property": "capture of carriers at a defect's level", "host": "4H-SiC", "formula": "SiC", "space_group": "P6_3mc", "defect": "Ge on a site of Si next to an interstitial N", "symbol": "Ge_Si–N_i", "level": "(0/-1)", "lies_on": "the quasi-cubic site of Si", "method": "Every value is calculated by DFT, and not measured, in our plane-wave PAW DFT code. Each is under its method's name: the screened hybrid HSE06; DD-r²SCAN, which is r²SCAN with a share of 1/ε∞ = 0.151 of unscreened exact exchange; the middle-range hybrid HISS; or plain r²SCAN, whose gap is too narrow. The cell has 160 sites, on r²SCAN's lattice, with a shifted 2×2×2 k-mesh and smooth cutoffs centred on 480 eV (HSE06 and HISS) and 510 eV (DD-r²SCAN and r²SCAN). Each charge's start came from a search of many sites, shapes and spins in r²SCAN and HSE06, on an earlier build. HSE06 relaxed those starts. To find two states that a downhill path joins, one charge's structure is then given the other charge and relaxed. Each method relaxed both states at those spins, and followed each along the line through the minima, with closed shells kept unpolarised. Lower electronic states were searched for at both minima's structures, and not at the other points. The points take a looser SCF tolerance than the default, which moved a test's energy by under 0.2 meV. Where the carrier leaves its orbital on the defect, the difference of the two curves is extended as a straight line. Levels have Kumagai and Oba's correction (Phys. Rev. B 89, 195205), and count from that method's own band edges. The ions beyond the cell are added, as a second vibration that a point charge displaces, to the relaxation energies, Huang–Rhys factors, light, barriers and cross-sections. Cross-sections follow Alkauskas, Yan and Van de Walle (Phys. Rev. B 90, 075202), on each method's anharmonic curves. All take HSE06's electron–phonon coupling with the bands within 26 meV of the edge, uncorrected for the cell's charge, and a point charge's Sommerfeld factor at HSE06's harmonic mean mass. That analysis is by our own code. There is no spin–orbit coupling, dispersion term, vibrational entropy or narrowing of the gap by vibrations.", "lab_check": {"result": "This kind missed most of the marks that were set before it was compared with measurements. Only its levels passed. The figures are HSE06's, mostly for Si, Ge and GaN, and no gate oxide or silicon nitride was checked.", "levels": "Passed in HSE06 and DD-r²SCAN, and missed in the other two. 55 of 57 were found, and missed by 0.13 eV on average (10% of the gap), and by up to 0.67. DD-r²SCAN's missed by 0.13, HISS's by 0.18 and r²SCAN's by 0.28. Differences within a host missed by 0.14 eV, which is 90% of their mean size, though those over 0.2 eV had the right sign in 93% of pairs. The only three in oxides (Ga₂O₃ and ZnO) were all about 0.4 eV too shallow (34 to 71% of their depth). HSE06's gaps of GaN and AlN are 8% too narrow, and the other hybrids' 5 to 16% too wide. Oxides' gaps may be further off.", "relaxation_energies": "Missed. 20 were too large by 0.17 eV on average (53% of the measured mean), as an offset and not a factor, and the other hybrids' were larger still. In GaN about 0.07 eV of that comes from how the measured ones are defined. Changes within a host were good to 28%, and those over 0.1 eV had the right sign in 96% of pairs. Ten phonon energies were 37% too low, largely as they leave out the ions beyond the cell.", "light": "Missed. All 16 energies were too low, by 0.45 eV on average (17%; DD-r²SCAN's missed by 12% and HISS's by 11%) and by up to 1.3 in ZnO, though changes over 0.2 eV within a host all had the right sign. Ten widths in GaN were within 11% on average, but their order was unreliable.", "cross_sections": "Missed badly. 30 of 44 got a value. The 16 that release under three times their relaxation energy were off by a median factor of 10, and by up to 10⁵. The other 14 were off by a median factor of about 6,000, and by up to 10¹⁰ or more, nearly all too low, as were all 7 at attractive centres.", "barriers": "Missed. The cross-sections' own had a value for only 11, which missed by 0.02 eV on average, or as much as their size. Of the 16 classical barriers on the curves, 8 were under 0.1 eV, and the rest were 0.12 to 2.3 eV. So a high barrier or a small cross-section here doesn't show that the real capture is slow."}, "known_error": "A random sample, of 69 levels of 25 defects, was repeated in HSE06 in a cell about twice as large, at one k-point. In gaps over 2 eV the levels moved by 0.3% of the gap on average, the relaxation energies by 1.5% of their mean and the barriers by 5% of theirs. In narrower gaps those were 1.3%, 7% and 27%, the last mostly in a few cases. Cross-sections typically moved under twofold, but at worst by over 10⁵ (in Ge). By the later, fuller set of those repeats, about one in nine distances between the minima, and one in seven Huang–Rhys factors, moved by 10% or more. Searching 26 crossings in all coordinates changed their barriers by about 20% of their mean, and lowered 5 by over 0.1 eV. In a small cell, VASP's HSE06 repeated 172 sums of the two relaxation energies to 0.3% of their mean in the wider gaps, and to 0.5% in the narrower. In one more it ended in another electronic state, and was 55% higher. A barrier that rests on an extended curve is rough. Searching 61 defects again, with three times the random moves, found a lower state at 7 of their 183 stable charges (4%).", "definitions": "Q is the mass-weighted distance along the straight line from the higher charge's minimum (x = 0) to the lower's (x = 1). A charge's relaxation energy is its energy at the other's structure above its own minimum. Its phonon energy is from the cell's curvature along Q about that minimum, and its Huang–Rhys factor counts the phonons in its relaxation. A barrier on the curves is the least classical energy at which the two states meet, with the carrier at its band's edge. Tunnelling or a crossing off the line can make a real activation energy far lower, and a repulsive centre's field adds to it. Marcus's is (released − λ)²/4λ, for the mean relaxation energy λ, where the two are within twofold. A capture is inverted if it releases more than the final charge's relaxation energy. Light's energies are vertical ones, between the level and that band's edge. They're given where they lie in the gap and both charges keep the carrier on the defect, and don't show that it glows. A width is at half height, for a Gaussian. It takes one vibration along the line for all those in the cell, and so is narrower than they would give wherever soft and stiff ones both take part. A cross-section is for direct capture by many phonons alone, into one final structure, and is the coefficient over √(3kT/m), with the density-of-states mass. It leaves out capture through excited or hydrogen-like states, other vibrations, Auger capture and light, so a real one can be far larger. The carrier is taken to be in its band, though many oxides trap holes by themselves. A host's atom between the sites, with an empty site beside it, has sometimes just swung aside by about 1 Å, with its bonds whole. A small v is a vacancy.", "notes_with_values_in_HSE06_unless_they_name_another_method": ["Some of these results are doubtful; see the notes after them."], "band_gap_eV": {"HSE06": 3.14, "DD-r²SCAN": 3.5, "HISS": 3.68, "r²SCAN": 2.61}, "level_above_valence_band_eV": {"HSE06": 2.35, "DD-r²SCAN": 2.57, "HISS": 2.78, "r²SCAN": 2.0}, "distance_between_the_minima_u½Å": {"HSE06": 2.24, "DD-r²SCAN": 2.27, "HISS": 2.25, "r²SCAN": 2.26}, "longest_move_of_an_atom_Å": {"HSE06": 0.39, "DD-r²SCAN": 0.39, "HISS": 0.39, "r²SCAN": 0.4}, "part_of_each_relaxation_energy_from_ions_beyond_the_cell_eV": 0.09, "states": [{"charge": 0, "net_spin_μB": 1, "structure_in_HSE06": "One N lies 0.79 Å from a 4-fold site of C, with 1 C at 1.36 Å and 2 Si at 1.68 to 1.71 Å. One Ge lies on a 4-fold site of Si, with 4 C at 1.86 to 1.95 Å. Those two atoms are 2.68 Å apart. Of the host's other atoms, these have drawn apart: Si–C from 1.90 to 2.48 Å and C–Si from 1.88 to 2.50 Å.", "relaxation_energy_eV": {"HSE06": 1.03, "DD-r²SCAN": 1.11, "HISS": 1.19, "r²SCAN": 1.01}, "phonon_energy_meV": {"HSE06": 41, "DD-r²SCAN": 43, "HISS": 44, "r²SCAN": 41}, "Huang_Rhys_factor": {"HSE06": 24.0, "DD-r²SCAN": 25.0, "HISS": 26.0, "r²SCAN": 23.0}}, {"charge": -1, "net_spin_μB": 0, "structure_in_HSE06": "One N lies 0.81 Å from a 4-fold site of C, with 1 C at 1.42 Å and 2 Si at 1.65 to 1.68 Å. One Ge lies on a 4-fold site of Si, with 4 C at 1.85 to 1.97 Å. Those two atoms are 2.67 Å apart. Of the host's other atoms, these have drawn apart: C–Si from 1.88 to 2.78 Å.", "relaxation_energy_eV": {"HSE06": 0.8, "DD-r²SCAN": 0.82, "HISS": 0.86, "r²SCAN": 0.75}, "phonon_energy_meV": {"HSE06": 54, "DD-r²SCAN": 55, "HISS": 56, "r²SCAN": 53}, "Huang_Rhys_factor": {"HSE06": 14.0, "DD-r²SCAN": 14.0, "HISS": 15.0, "r²SCAN": 13.0}}], "electron_capture": {"reaction": "Ge_Si–N_i(0) + e⁻ → Ge_Si–N_i(-1)", "centre": "neutral", "energy_released_eV": {"HSE06": 0.79, "DD-r²SCAN": 0.93, "HISS": 0.9, "r²SCAN": 0.61}, "barrier_on_the_curves_eV": {"HSE06": 0.0, "DD-r²SCAN": 0.01, "HISS": 0.0, "r²SCAN": 0.02}, "Marcus's_barrier_eV": {"HSE06": 0.0, "DD-r²SCAN": 0.0, "HISS": 0.0, "r²SCAN": 0.02}, "emitted_light_eV": {"DD-r²SCAN": 0.1}, "absorbed_light_that_frees_the_carrier_eV": {"HSE06": 1.82, "DD-r²SCAN": 2.03, "HISS": 2.09, "r²SCAN": 1.62}, "direct_multiphonon_cross_section_at_300_K_cm²": {"HSE06": 2.5e-14, "DD-r²SCAN": 1.5e-14, "HISS": 2.1e-14, "r²SCAN": 1.5e-14}, "its_range_among_the_hybrids_in_decades": 0.2, "in_HSE06": {"coupling_eV_per_u½Å": 0.045, "coupling_taken_at": "Ge_Si–N_i(-1)", "Sommerfeld_factor_at_300_K": 1.0, "coefficient_at_300_K_cm³_per_s": 4.8e-07, "cross_section_cm²": {"150 K": 3.5e-14, "450 K": 2e-14}, "its_activation_energy_near_300_K_eV": -0.01}}, "hole_capture": {"reaction": "Ge_Si–N_i(-1) + h⁺ → Ge_Si–N_i(0)", "centre": "attractive", "energy_released_eV": {"HSE06": 2.35, "DD-r²SCAN": 2.57, "HISS": 2.78, "r²SCAN": 2.0}, "barrier_rests_on_an_extended_curve_in": "HSE06, DD-r²SCAN, HISS and r²SCAN", "Marcus's_barrier_eV": {"HSE06": 0.56, "DD-r²SCAN": 0.67, "HISS": 0.76, "r²SCAN": 0.35}, "emitted_light_eV": {"HSE06": 1.32, "DD-r²SCAN": 1.47, "HISS": 1.59, "r²SCAN": 0.99}, "its_width_at_0_K_eV": {"HSE06": 0.49, "DD-r²SCAN": 0.51, "HISS": 0.54, "r²SCAN": 0.47}, "absorbed_light_that_frees_the_carrier_eV": {"DD-r²SCAN": 3.4, "HISS": 3.64}, "doubts_on_the_cross_section": "An attractive centre often captures much faster through its hydrogen-like states.", "direct_multiphonon_cross_section_at_300_K_cm²": {"HSE06": 2.3e-19, "DD-r²SCAN": 4.2e-20, "HISS": 1.9e-20, "r²SCAN": 1.5e-17}, "its_range_among_the_hybrids_in_decades": 1.1, "in_HSE06": {"coupling_eV_per_u½Å": 0.012, "coupling_taken_at": "Ge_Si–N_i(0)", "Sommerfeld_factor_at_300_K": 13.0, "coefficient_at_300_K_cm³_per_s": 2.1e-12, "cross_section_cm²": {"150 K": 2e-19, "450 K": 4.5e-19}, "its_activation_energy_near_300_K_eV": 0.03}}, "agreement_between_methods": {"the_level_lies": {"in the gap's upper half": "HSE06, DD-r²SCAN, HISS and r²SCAN"}, "the_lower_barrier_on_the_curves_is": {"the electron's": "HSE06, DD-r²SCAN, HISS and r²SCAN"}, "the_electron's_capture_is": {"not inverted": "HSE06 and r²SCAN", "inverted": "DD-r²SCAN and HISS"}, "the_hole's_capture_is": {"inverted": "HSE06, DD-r²SCAN, HISS and r²SCAN"}, "range_of_λ_among_the_hybrids_as_percent_of_its_mean": 11}, "atoms_in_HSE06": {"orbital_that_takes_the_carrier": "By Löwdin's projections at x = 0.5 and one k-point, which can make like atoms differ, it has 57% on C1 (mostly p) and 8% on N1 (mostly p), and 5% on the half of the atoms that is furthest from the defect.", "bonds_and_near_distances_that_change_most_Å_from_0_to_-1": ["Si1–C1 2.480 → 1.990", "Si1–C5 1.847 → 1.948", "Si2–N1 1.712 → 1.652", "C1–N1 1.363 → 1.418", "Si4–C6 1.846 → 1.818", "Si3–C7 1.863 → 1.888"], "columns": "atom | place at x = 0, in Å from the defect's middle | move to x = 1, in Å | moments at x = 0 and 1, in μB | Bader charges likewise", "nearest_atoms": ["N1 | 0.84 0.84 -0.61 | 0.04 0.09 0.10 | 0.10 0.00 | -2.04 -2.03", "Ge1 | -0.84 -0.84 0.61 | 0.06 -0.01 -0.06 | 0.04 0.00 | 1.61 1.60", "C1 | 0.87 -0.27 0.17 | -0.01 -0.17 -0.35 | 0.50 0.00 | -0.77 -1.30", "Si1 | 0.82 0.36 -2.22 | 0.01 -0.11 0.18 | 0.04 0.00 | 2.95 2.96", "Si2 | 0.82 2.21 0.42 | 0.01 0.04 0.07 | 0.03 0.00 | 2.96 2.96", "C2 | -0.76 -2.62 -0.15 | -0.01 -0.04 0.01 | 0.02 0.00 | -2.56 -2.58", "C3 | -0.76 -0.71 2.54 | 0.01 0.02 -0.04 | 0.02 0.00 | -2.57 -2.59", "C4 | -2.29 0.24 -0.14 | 0.01 0.00 -0.01 | 0.00 0.00 | -2.53 -2.55", "C5 | 0.82 2.12 -2.79 | 0.00 -0.06 0.02 | 0.01 0.00 | -2.87 -2.84", "Si3 | 2.49 -0.84 0.62 | -0.07 -0.02 -0.07 | 0.05 0.00 | 2.89 2.88", "C6 | 2.40 -2.54 -0.12 | 0.02 -0.05 0.00 | 0.03 0.00 | -2.87 -2.88", "C7 | 2.41 -0.72 2.48 | -0.03 0.02 -0.05 | 0.02 0.00 | -2.87 -2.88", "Si4 | 3.92 -3.37 0.51 | 0.00 -0.01 0.00 | 0.01 0.00 | 2.88 2.89"]}, "curves_in_HSE06": {"columns": "x | Q in u½Å | the cell's energy in eV above its own minimum, of Ge_Si–N_i(0) | of Ge_Si–N_i(-1). Brackets mark a point that the curve leaves out, as one charge's electrons are changing their state there or before it, and a dash one that wasn't obtained.", "points": ["-1.29 | -2.90 | 2.593 | (3.158)", "-0.99 | -2.21 | 1.416 | (2.089)", "-0.69 | -1.55 | 0.640 | 1.420", "-0.40 | -0.88 | 0.184 | 1.023", "0.00 | 0.00 | 0.000 | 0.713", "0.25 | 0.56 | 0.057 | 0.515", "0.50 | 1.12 | 0.223 | 0.291", "0.75 | 1.68 | 0.507 | 0.090", "1.00 | 2.24 | 0.938 | 0.000", "1.33 | 2.97 | (1.633) | 0.235", "1.51 | 3.38 | – | 0.633", "1.72 | 3.85 | – | 1.440", "1.92 | 4.30 | – | 2.647"]}, "host_crystal": {"primitive_cell_Å": ["3.0779 0.0000 0.0000", "-1.5390 2.6655 0.0000", "0.0000 0.0000 10.0772"], "supercell_matrix": [[0, 4, 0], [2, -1, -1], [-5, -2, 0]], "nearest_image_Å": 12.3, "means_over_directions_in_r²SCAN": {"optical_permittivity": 6.64, "static_permittivity": 10.0, "mean_longitudinal_optical_phonon_meV": 121}, "masses_of_one_band_and_valley_in_HSE06": {"electron": {"density_of_states": 0.35, "harmonic_mean": 0.34}, "hole": {"density_of_states": 1.6, "harmonic_mean": 0.68}}}, "notes_on_the_results": {"notes_with_values_in_HSE06_unless_they_name_another_method": ["This Ge_Si–N_i(-1) lies 0.44 eV above the lowest that was found at that charge, and so is metastable. The level between the two charges' lowest states is at 1.90 eV from the valence band's edge.", "In the search for starts this pair at 0 and -1 lay above its separated parts at every Fermi level, so there it isn't bound, and would last only while they can't move."]}, "run_times": ["HSE06 relaxation and search for lower electronic states in our DFT code, 4 runs (161 atoms): 28 to 54 s each on one H100.", "HSE06 in our DFT code: both charges' relaxations, the points of both curves, and the searches for lower electronic states (161 atoms): 192 s on one H100.", "HSE06 relaxation of the perfect supercell, and band edges in the primitive cell, in our DFT code (160 atoms): 14 s on one H200.", "HSE06 electron–phonon couplings with the band edges in our DFT code (161 atoms): 129 s on one H100.", "DD-r²SCAN in our DFT code: both charges' relaxations, the points of both curves, and the searches for lower electronic states (161 atoms): 263 s on one H100.", "DD-r²SCAN relaxation of the perfect supercell, and band edges in the primitive cell, in our DFT code (160 atoms): 15 s on one H200.", "HISS in our DFT code: both charges' relaxations, the points of both curves, and the searches for lower electronic states (161 atoms): 337 s on one H100.", "HISS relaxation of the perfect supercell, and band edges in the primitive cell, in our DFT code (160 atoms): 38 s on one H200.", "r²SCAN in our DFT code: both charges' relaxations, the points of both curves, and the searches for lower electronic states (161 atoms): 1,208 s on 32 vCPUs (AMD EPYC 9755).", "r²SCAN relaxation of the perfect supercell, and band edges in the primitive cell, in our DFT code (160 atoms): 17 s on 32 vCPUs (AMD EPYC)."]}